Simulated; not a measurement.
{"formula": "Ca2PdO4", "space_group": "Pbam", "property": "point defect", "of": {"defect": "Cl on O's site", "site": ["O", "4g", 0.213, 0.0488, 0]}, "method": {"name": "DD-RSH-CAM supercell at one k-point, with the atoms held where r²SCAN left them after a search in PBEsol, and corrected for its size", "program": "VASP 6.6.1, with our DFT code for the band gap and the permittivities, and pydefect 0.10.1 for the correction", "known_error": "Seventeen donors' levels were 0.19 eV from measured ones on average, but the six deeper than 0.1 eV were 0.4 off and the worst 1.7."}, "notes": ["Charges from +1 to −1 were calculated, in a supercell of 84 atoms whose images lie 11.0 Å apart. There, at one mean-value k-point, away from Γ, VASP relaxed eleven defect structures with PBEsol, and then, with r²SCAN, the best at each charge that the defect held. A relaxation stops, often at its first step in the second functional, once it is predicted to gain under 4 meV more in the first or 8 meV in the second, and that gain is counted. One that runs out of steps may have up to 50 meV left. The size correction (after Kumagai and Oba) uses a static permittivity of 11.3 to 13.7 by axis. Of two sites it is on the one that is lowest at a charge of +1, by 0.76 eV in PBEsol. Its other charges were started only there, and on another site its levels may differ.", "VASP then ran DD-RSH-CAM on three of the defect's structures and on the perfect cell, with the atoms held. Those are the states that were stable in r²SCAN or might become so, and the hybrid hasn't tested any other charge. The valence-band top is the perfect cell's highest level, moved by r²SCAN's step from its k-point to the true top, and the gap of 3.5 eV is DD-RSH-CAM's by our DFT code. DD-RSH-CAM's share of exact exchange falls from 100% at short range to 18% at long range, which is the inverse of the crystal's electronic permittivity, and is half way between at 0.3 Å. Where a band edge is made of d levels whose shell isn't full, DD-RSH-CAM's gap can be far too wide: by 1 to 3 eV in the monoxides from MnO to NiO (Liu et al., 2020, J. Phys.: Condens. Matter 32, 015502). In our tests it is 0.7 eV too wide in TiO₂, whose shell is empty, and in LiCoO₂, whose cobalt has no moment, it is 6.5 eV where HSE06 gives 4.2.", "Only the nearest neighbours are listed, so longer bonds may be left out."], "caution": "Some of these results are doubtful; see the notes after them.", "structure": {"cell": {"a": 5.756, "b": 9.422, "c": 3.204}, "sites": [["Ca", "4g", 0.0825, 0.3151, 0], ["Pd", "2b", 0, 0, 0.5], ["O", "4g", 0.213, 0.0488, 0], ["O", "4h", 0.1334, 0.8029, 0.5]], "relaxed_in": "r²SCAN", "starting_structure": "a calculated one from the Open Quantum Materials Database"}, "values": {"host_band_gap_eV": 3.52, "stable_charges": [1, 0], "transition_levels": [{"charges": "+1/0", "above_valence_band_eV": 1.82, "below_conduction_band_eV": 1.7}]}, "ground_state": {"method": "r²SCAN", "program": "our DFT code", "energy_above_hull_meV_per_atom": 0, "magnetic_order": "none"}, "notes_on_the_results": {"notes": ["As the Fermi level rises through the gap, the defect's charge goes from +1 to 0. (+1/0) lies 1.82 eV above the valence-band top and 1.70 eV below the conduction-band bottom. No negative state was found to be stable in the gap (though the crossing (0/−1) lies only 0.40 eV inside the conduction band).", "Counting from the valence-band top, the study from r²SCAN's energies, in HSE06's gap of 2.4 eV, has (+1/0) at 1.48 eV; (0/−1) at 2.41 eV. That puts (+1/0) 0.96 eV and (0/−1) 0.03 eV below HSE06's conduction-band bottom.", "At a charge of +1, it has 2 Pd at 2.33 Å, 3 Ca at 2.62 to 2.80 Å and 1 O at 2.83 Å, where O had 2 Pd at 2.07 Å, 3 Ca at 2.48 to 2.62 Å and 1 O at 2.62 Å. At a charge of 0, with one unpaired electron and 55% of the atoms' spin on one Pd, it has 2 Pd at 2.30 to 2.47 Å and 3 Ca at 2.60 to 2.81 Å, where O had 2 Pd at 2.07 Å and 3 Ca at 2.48 to 2.62 Å, and lies 0.3 Å off the site.", "At a charge of −1, DD-RSH-CAM leaves a force of 1.0 eV/Å, net of any in the perfect cell, on an atom of a localised state that misses being stable by 0.40 eV, so that state might gain up to some tenths of an eV by relaxing.", "The remaining notes are on the crystal's structure and ground state.", "In our tests on compounds of Rh, Ir, Pd, Pt or Au with oxygen or a halogen, so narrow a gap in r²SCAN was typically 45 to 65% narrower than HSE06's, which may itself be too wide."]}, "run_times": {"this_property": ["Our DFT code, r²SCAN DFPT permittivity and Born charges with their ground state (14 atoms, 120 k-points, further k-points of its own for the field's response): 25 s on 16 vCPUs (AMD EPYC).", "Our DFT code, RPA@r²SCAN dielectric matrix at one q-point with its ground state (14 atoms, 4 k-points, 725 empty bands, 150 eV screening cutoff): 11 s on 16 vCPUs (AMD EPYC).", "Our DFT code, DD-RSH-CAM single point (14 atoms, 135 k-points): 67 s on 16 vCPUs (AMD EPYC).", "Our DFT code, DD-RSH-CAM's screened stand-in single point with band energies (14 atoms, 135 k-points, bands at 3 k-points): 96 s on 16 vCPUs (AMD EPYC).", "Our DFT code, r²SCAN single point (14 atoms, 60 k-points): 8 s on 4 vCPUs (AMD EPYC).", "Our DFT code, HSE06 single point with band energies (14 atoms, 135 k-points, bands at 3 k-points): 88 s on 16 vCPUs (AMD EPYC).", "Our DFT code, r²SCAN single point with band energies (14 atoms, 135 k-points, bands at 4 k-points): 10 s on 4 vCPUs (AMD EPYC).", "Our DFT code, r²SCAN DFPT Γ-point phonons, permittivity and Born charges with their ground state (14 atoms, 120 k-points, further k-points of its own for the field's response): 54 s on 16 vCPUs (AMD EPYC).", "pydefect, finite-size charge corrections, 13 runs: 2 s each on 4 vCPUs, summing to 26 s.", "Its runs, timed or not, include those on the perfect crystal, and the semilocal search for the defect's structures."]}}